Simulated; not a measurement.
{"formula": "TlCaCo2Br8", "space_group": "P-1", "property": "effective masses", "method": {"name": "r²SCAN+U+rVV10 without spin–orbit coupling or phonons, as the bare bands' conductivity masses, averaged over each edge's carriers at 300 K", "program": "The DFT code and BoltzTraP2 26.3.1"}, "notes": ["A carrier's mass is the harmonic mean over directions.", "The distance to the next band is the least at one k-point, among the states within 0.1 eV of the edge.", "The moments are held in their order, which a real crystal may have lost at 300 K. Another order, even of nearly the same energy, can halve or double a heavy mass.", "These masses can depend strongly on the U, and with the same U two codes differed by a quarter in one of our tests. Real carriers in such a crystal may hop as small polarons, which are left out.", "The remaining notes are on the crystal's structure and ground state.", "In our tests on five chlorides and bromides, the gap in r²SCAN with a U was up to 1.5 eV too narrow.", "r²SCAN+U+rVV10 can choose the wrong magnetic order, or give one to a crystal that really has none.", "With a U, an order of the d orbitals can distort a crystal far more than it really does."], "caution": "Some of these results are doubtful; see the notes after them.", "structure": {"cell": {"a": 6.709, "b": 6.714, "c": 9.912, "alpha": 92.86, "beta": 105.24, "gamma": 119}, "sites": [["Tl", "1a", 0, 0, 0], ["Ca", "1g", 0, 0.5, 0.5], ["Co", "2i", 0.4836, 0.2351, 0.7519], ["Br", "2i", 0.1041, 0.2148, 0.6862], ["Br", "2i", 0.2103, 0.4223, 0.2966], ["Br", "2i", 0.3964, 0.7341, 0.9933], ["Br", "2i", 0.4634, 0.8876, 0.6604]], "relaxed_in": "r²SCAN+U+rVV10 (U = 2.3 eV on Co)", "starting_structure": "a calculated one from the Alexandria database"}, "values": {"electron_mass_mₑ": 3.7, "electron_masses_by_direction_mₑ": {"at 25° from the normal to the ac plane": 1.8, "at 14° from [101]": 4.5, "at 25° from a": 30}, "electron_density_of_states_mass_mₑ": 3.1, "effective_density_of_conduction_states_at_300_K_per_cm3": 1.4e+20, "distance_to_the_next_conduction_band_of_its_spin_eV": 2.5, "hole_mass_mₑ": 5.9, "hole_masses_by_direction_mₑ": {"at 16° from [11−1]": 2.9, "at 22° from the normal to the ac plane": 8.5, "at 17° from a": 20}, "hole_density_of_states_mass_mₑ": 7.1, "effective_density_of_valence_states_at_300_K_per_cm3": 4.7e+20, "distance_to_the_next_valence_band_of_its_spin_eV": 0.01}, "ground_state": {"method": "r²SCAN+U+rVV10", "program": "dft", "energy_above_hull_meV_per_atom": 117, "magnetic_order": "antiferromagnetic", "kind_of_order_is_decided_in_this_method": false}, "notes_on_the_results": {"notes": ["The gap of these bands, 0.17 eV, is well under HSE06's, 0.69, but HSE06 can overstate the gaps of such compounds, so either may be the nearer.", "The real crystal may be a metal, without these band edges.", "The magnetic cell is twice as large as the crystal's primitive cell. That folds the bands, so the next band can be the same one, brought from another wavevector.", "The remaining notes are on the crystal's structure and ground state.", "The crystal's relaxation began in space group R-3 with 12 atoms in the primitive cell, and didn't keep that symmetry.", "The magnetic order is undecided, since the lowest states are too close to rank with confidence."], "on_the_method": {"known_error": "We have no test on magnets or on bands as narrow as its electrons' and holes', whose masses depend strongly on the functional and the U, and whose real carriers often hop as small polarons."}}, "run_times": {"this_property": ["r²SCAN+U+rVV10 single point with band energies, 7 runs (24 atoms, 160 k-points, spin-polarised): from 60 s (bands at 38 k-points) to 5.0 min (bands at 320 k-points) on 16 vCPUs, summing to 21 min.", "BoltzTraP2, band interpolation and Boltzmann transport (24 atoms, 16 bands, 549 irreducible k-points): 31 s on 4 vCPUs (AMD EPYC).", "Together these used 5.7 vCPU-hours."]}}